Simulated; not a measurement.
{"formula": "Cu3Si", "space_group": "Imm2", "property": "Bader charges", "method": {"name": "r²SCAN, with Bader's analysis of the density", "program": "our DFT code", "known_error": "In our tests on over 100 crystals, our DFT code's and VASP's mean charges of an element differed by 0.01 e in the median, and by about 0.3 e at most, in perchlorates, where our DFT code's match a calculation with all the electrons."}, "notes": ["A Bader charge is not an oxidation state: in a salt it's usually smaller, and in an alloy it also counts how the atoms share the space.", "Our own script averages the atoms' charges, and gives any maximum of the density on a bond between two like atoms of a non-metal or metalloid to those atoms.", "Electrons between the atoms, as in an electride, count as an atom's unless the density has a maximum there."], "caution": "The crystal's structure or ground state is in some doubt; see the notes after the results.", "structure": {"cell": {"a": 2.636, "b": 8.103, "c": 4.37}, "sites": [["Cu", "2a", 0, 0, 0], ["Cu", "4d", 0, 0.2455, 0.3454], ["Si", "2b", 0, 0.5, 0.004]], "relaxed_in": "r²SCAN", "starting_structure": "a calculated one from the Alexandria database"}, "values": {"mean_charges_e": {"Cu": -0.01, "Si": 0.04}, "mean_basin_volumes_Å3": {"Cu": 11.2, "Si": 13.1}}, "ground_state": {"method": "r²SCAN", "program": "our DFT code", "energy_above_hull_meV_per_atom": 62, "magnetic_order": "none"}, "notes_on_the_results": {"notes": ["The remaining notes are on the crystal's structure and ground state.", "Another structure of this formula, one built by analogy in space group Pmmn, lies 50 meV per atom below the crystal."]}, "run_times": {"this_property": ["Our DFT code, r²SCAN single point with Bader charges (4 atoms, 5,184 k-points): 37 s on 4 vCPUs (AMD EPYC)."]}}